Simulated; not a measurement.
{"formula": "BaSrGeS4", "space_group": "P2_1/m", "property": "lattice thermal conductivity", "of": {"temperature_K": 300}, "method": {"name": "harmonic phonons by finite displacements in r²SCAN+rVV10", "program": "Our DFT code for the forces and phonopy 4.13 for the interpolation, with our own scripts for the force constants and sums", "known_error": "In our tests of r²SCAN, 11 of 136 crystals with a measured structure had an imaginary mode, and in 7 crystals whose lowest mode was at 20i to 73i cm⁻¹, VASP's lay within 9 cm⁻¹ of it."}, "notes": ["The remaining notes are on the crystal's structure and ground state.", "The gap in r²SCAN+rVV10 is typically 20 to 30% too narrow, by our tests."], "caution": "Some of these results are doubtful; see the notes after them.", "structure": {"cell": {"a": 6.724, "b": 6.733, "c": 8.546, "beta": 108.42}, "sites": [["Ba", "2e", 0.2244, 0.25, 0.4287], ["Sr", "2e", 0.2756, 0.25, 0.9479], ["Ge", "2e", 0.7166, 0.25, 0.8045], ["S", "2e", 0.898, 0.25, 0.0686], ["S", "2e", 0.9101, 0.25, 0.6371], ["S", "4f", 0.4998, 0.0051, 0.2503]], "relaxed_in": "r²SCAN+rVV10", "starting_structure": "a calculated one from the Alexandria database"}, "values": {"conductivity_W_per_m_K": null}, "ground_state": {"method": "r²SCAN+rVV10", "program": "our DFT code", "energy_above_hull_meV_per_atom": 0, "magnetic_order": "none"}, "notes_on_the_results": {"notes": ["No conductivity was calculated, since the Boltzmann equation needs every phonon to be real.", "There are imaginary modes at 4 of the 8 wavevectors that were calculated. The lowest calculated mode is 29i cm⁻¹ at Γ. It has 67% of its kinetic energy on S and 28% on Sr, and moves the atoms mostly along b. S moves furthest. So the crystal would distort at 0 K, unless zero-point motion prevents it. Heat can make such a structure stable, which harmonic phonons can't show."]}, "run_times": {"this_property": ["Our DFT code, r²SCAN+rVV10 single point (14 atoms, 48 k-points): 25 s on 4 vCPUs (AMD EPYC).", "Our DFT code, r²SCAN+rVV10 single point, 109 runs: from 7 s (14 atoms, 48 k-points) to 28 s (28 atoms, 24 k-points) on 16 vCPUs, summing to 29 min.", "Our DFT code, r²SCAN DFPT permittivity and Born charges with their ground state (14 atoms, 48 k-points, further k-points of its own for the field's response): 23 s on 16 vCPUs (AMD EPYC).", "phonopy, phonon spectrum and thermal properties from given force constants (14 atoms): 3 s on 4 vCPUs (AMD EPYC).", "phonopy, phonon density of states from given force constants (14 atoms): 2 s on 4 vCPUs (AMD EPYC).", "Together these used 8.0 vCPU-hours."]}}